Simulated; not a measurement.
{"conductor": "RuAl (CsCl type)", "fault": "Al-rich antiphase boundary on (1 0 0), with the vector 1/2[1 -1 1]", "series": ["Planar faults in RuAl (CsCl type)", "The Al-rich antiphase boundary on (1 0 0), with the vector 1/2[1 -1 1], in CsCl type conductors"], "method_of_the_energies": "Plane-wave PAW DFT in our DFT code, at 0 K, without vibrations or spin–orbit coupling. The periodic cell has 30 atoms, and two faults about 22 Å apart, which an inversion makes alike. r²SCAN relaxed its atoms (to 0.015 eV/Å, on a coarser mesh, and without the program's test for saddles) and its third vector. The energies are single points on a mesh of 1,344 k-points in the whole zone, in 2 layers along the normal, with a Gaussian smearing of 0.15 eV extrapolated to none, and with the search for lower electronic states on. Those in PBEsol and RPBE are on r²SCAN's structures, scaled evenly to each method's own bulk volume. The plane waves fade out smoothly around 450 eV in r²SCAN, 450 eV in PBEsol and 450 eV in RPBE. The fault's energy is the excess over the perfect crystal, on the same k-points in the plane, so that much of their error cancels. This fault is off the crystal's composition, so its energy depends on the chemical potential of Al. It's given at that of elemental Al, the highest possible, at which the compound needn't be stable. It rises by 1.79 J/m² for each eV by which that potential is lower. Its negative value means that the compound isn't stable beside elemental Al.", "method_of_the_resistance": "Landauer transmission at zero bias between two semi-infinite perfect crystals, from plane-wave PAW DFT in our DFT code, in r²SCAN, PBEsol and LAK (the meta-GGA of Lebeda, Aschebrock and Kümmel), all on one structure. The junction's potential comes from a slab of 36 atoms, with about 15 Å or more of each crystal, k-points that span 38 Å or more, a Gaussian smearing of 0.1 eV and no search for lower electronic states. The program then solved that slab again with Fermi–Dirac occupations at 300 K, on k-points that it chose for an error of 2% in the resistance (676 inequivalent ones in r²SCAN, where the table of runs counts the first run's). Each crystal's potential comes from a bulk run of its own. The plane waves fade out smoothly around 450 eV in r²SCAN, 360 eV in PBEsol and 570 eV in LAK. The conductance per area, G, is averaged over the electrons' energies at 300 K, with the atoms at rest, and is summed over 995 inequivalent k-points in r²SCAN, which the program refined. With G₁ and G₂ the perfect crystals' ballistic conductances, the specific resistance is 1/G − (1/G₁ + 1/G₂)/2, a formula that takes the arriving electrons' directions to be randomised. 1 fΩ m² is 10⁻¹⁵ Ω m². The junction is one fault of the periodic cell, cut midway to the next on each side, and not relaxed again.", "structure_found_by": "The crystal above a plane was moved by the vector, which has a part along the normal, so that atomic layers are missing or doubled there. The plane's place was chosen to leave it Al-rich. r²SCAN relaxed that from a shaken start, in its smallest repeat. So it's the sharp fault, with no search for a wider or rebuilt one.", "tests": "For four faults in Cu, Ru and NiAl, a cell about 1.5 times as long, on finer meshes, changed the energy by under 1% and the resistance by under 3%. On 15 ordered grain boundaries in 11 conductors, 25 Å of each crystal in the slab changed the resistance by at most 0.5%. As a second code, SIESTA with TBtrans repeated 21 of our smaller general boundaries and faults in PBEsol, on the same structures and by the same formula. Of those, 9 had guests, and all were drawn at random. Our DFT code's whole resistance differed from SIESTA's by a median 0.9%, and by at most 19%.", "lab_check": "We found no usable measurement of the resistance of a boundary or fault in such a compound. On elemental metals' clean boundaries this method missed its lab check, as in earlier studies, since real polycrystals resisted up to several times as much. These energies haven't been compared with measurements.", "geometry": {"r²SCAN_lattice_constants_A": [2.983, 2.983, 2.983], "further_slide_as_it_relaxed_A": 0.0, "Al_atoms_beyond_the_formula's_per_nm2": 11.2}, "energy_at_the_chemical_potential_of_elemental_Al_J_m2": {"r²SCAN": -1.465, "PBEsol": -1.246, "RPBE": -1.195}, "resistance": {"r²SCAN": {"specific_resistance_fOhm_m2": 1.9, "conductance_per_fOhm_m2": 0.3718, "perfect_crystal's_ballistic_conductance_per_fOhm_m2": 1.27, "percent_of_channels_reflected": 70.7, "program's_estimate_of_the_k_sum's_error_in_the_conductance_percent": 1.3}, "PBEsol": {"specific_resistance_fOhm_m2": 1.94, "conductance_per_fOhm_m2": 0.3675, "perfect_crystal's_ballistic_conductance_per_fOhm_m2": 1.28, "percent_of_channels_reflected": 71.2, "program's_estimate_of_the_k_sum's_error_in_the_conductance_percent": 1.3}, "LAK": {"specific_resistance_fOhm_m2": 1.88, "conductance_per_fOhm_m2": 0.3737, "perfect_crystal's_ballistic_conductance_per_fOhm_m2": 1.26, "percent_of_channels_reflected": 70.3, "program's_estimate_of_the_k_sum's_error_in_the_conductance_percent": 1.2}}, "its_range_across_methods_as_percent_of_their_mean": 2.9, "resistivity_that_one_such_fault_across_a_line_every_10_nm_would_add_uOhm_cm": {"r²SCAN": 19.0, "PBEsol": 19.4, "LAK": 18.8}, "copper_by_the_same_methods": {"of": "the mean of six asymmetric high-angle grain boundaries", "specific_resistance_fOhm_m2": {"r²SCAN": 0.185, "PBEsol": 0.184, "LAK": 0.19}, "this_one's_over_that": {"r²SCAN": 10, "PBEsol": 11, "LAK": 9.9}}, "the_fault": {"about": "In r²SCAN, against the perfect crystal with as many atoms, so that the excess volume and the changes in pairs include the change of composition. An atom is disturbed if its dozen or so nearest neighbours lie, as a root mean square, over 0.26 Å from their places on either side, where one of the wrong element counts as missing.", "repeat's_area_A2": 8.9, "excess_volume_A3_per_A2": -0.1, "disturbed_atoms_per_nm2": 45.0, "thickness_of_their_layer_A": 4.3, "change_in_pairs_within_2.78_A_per_nm2": {"Al–Al": 45.0, "Al–Ru": -45.0, "Ru–Ru": 0.0}, "shortest_distances_A": {"Al–Al": {"here": 2.69, "in_the_bulk": 2.98}, "Al–Ru": {"here": 2.48, "in_the_bulk": 2.58}, "Ru–Ru": {"here": 2.98, "in_the_bulk": 2.98}}, "roomiest_hole's_distance_to_its_atoms_A": {"here": 1.71, "in_the_bulk": 1.67}}, "structure": {"repeat_in_the_plane_A": [[2.983, 0.0, 0.0], [0.0, 2.983, 0.0]], "lower_crystal": {"fills_the_heights_below_A": -0.746, "vectors_A": [[-2.983, 0.0, 0.0], [0.0, -2.983, 0.0], [0.0, 0.0, 2.983]], "atoms_A": [["Ru", 0.0, 0.0, 0.0], ["Al", -1.491, -1.492, 1.492]]}, "atoms_between_A": [["Ru", 0.0, 0.0, 0.0], ["Al", 1.492, 1.491, 1.49], ["Ru", 0.0, 0.0, 2.976], ["Al", 1.492, 1.491, 4.481], ["Ru", 0.0, 0.0, 5.971], ["Al", 1.492, 1.491, 7.458], ["Ru", 0.0, 0.0, 8.999], ["Al", 1.491, 1.491, 10.301], ["Al", 0.0, 0.0, 11.976], ["Ru", 1.491, 1.491, 13.278], ["Al", 0.0, 0.0, 14.819], ["Ru", 1.491, 1.491, 16.305], ["Al", 0.0, 0.0, 17.796], ["Ru", 1.491, 1.491, 19.3], ["Al", 0.0, -0.001, 20.786], ["Ru", 1.491, 1.491, 22.277]], "upper_crystal": {"fills_the_heights_above_A": 23.022, "vectors_A": [[-2.983, 0.0, 0.0], [0.0, -2.983, 0.0], [0.0, 0.0, 2.983]], "atoms_A": [["Ru", 1.491, 1.491, 22.277], ["Al", 0.0, -0.001, 23.768]]}}, "run_times": ["r²SCAN relaxation of the bulk, in our DFT code, 2 runs (1 to 2 atoms): 5 to 8 s each on 16 vCPUs (AMD EPYC).", "r²SCAN relaxation of the faulted cell, in our DFT code (30 atoms): 8 s on one H200.", "r²SCAN single points of the grains' perfect crystals, in our DFT code, 2 runs (2 atoms): 6 to 13 s each on one H200.", "r²SCAN single point of the bicrystal, in our DFT code (30 atoms): 30 s on one H200.", "PBEsol relaxation of the bulk, in our DFT code, 2 runs (1 to 2 atoms): 5 to 6 s each on 16 vCPUs (AMD EPYC).", "PBEsol single point of the bicrystal, in our DFT code (30 atoms): 19 s on one H200.", "PBEsol single points of the grains' perfect crystals, in our DFT code (2 atoms): 14 s on one H200.", "RPBE relaxation of the bulk, in our DFT code, 2 runs (1 to 2 atoms): 6 s each on 16 vCPUs (AMD EPYC).", "RPBE single point of the bicrystal, in our DFT code (30 atoms): 22 s on one H200.", "RPBE single points of the grains' perfect crystals, in our DFT code (2 atoms): 16 s on one H100.", "r²SCAN single point of elemental Al, in our DFT code (1 atoms): 7 s on one H200.", "PBEsol single point of elemental Al, in our DFT code (1 atoms): 6 s on 16 vCPUs (AMD EPYC).", "RPBE single point of elemental Al, in our DFT code (1 atoms): 6 s on 16 vCPUs (AMD EPYC).", "r²SCAN transmission in our DFT code (36 atoms): 39 s on one H200.", "PBEsol transmission in our DFT code (36 atoms): 36 s on one H100.", "LAK transmission in our DFT code (36 atoms): 54 s on one H200."]}